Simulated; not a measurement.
{"formula": "RbYTe2O8", "space_group": "C2/c", "property": "spin–orbit splittings at the band edges", "method": {"name": "r²SCAN with spin–orbit coupling", "program": "dft", "known_error": "In our tests on 11 semiconductors with no atom heavier than tellurium, r²SCAN's split-off energies were typically 5% under the measured ones (in Carrier and Wei, arXiv:cond-mat/0403409), while its gaps are usually too narrow, and its spin splittings have had only one test against measurement (Sakano et al., arXiv:1205.3005)."}, "notes": ["The bands, and so the gap, were made self-consistent with spin–orbit coupling, with no atom moved.", "The crystal has an inversion, which with time reversal keeps every level twofold, so no band's spins are split.", "Coordinates of k are in the reciprocal axes of the conventional cell.", "The remaining notes are on the crystal's structure and ground state.", "The gap in r²SCAN is typically 20 to 30% too narrow, by our tests."], "structure": {"cell": {"a": 10.618, "b": 10.719, "c": 7.262, "beta": 129.34}, "sites": [["Rb", "4e", 0, 0.1996, 0.25], ["Y", "4e", 0, 0.786, 0.25], ["Te", "8f", 0.1919, 0.489, 0.6985], ["O", "8f", 0.0219, 0.3912, 0.9681], ["O", "8f", 0.1268, 0.083, 0.6856], ["O", "8f", 0.1829, 0.4295, 0.4331], ["O", "8f", 0.2225, 0.1612, 0.1379]], "relaxed_in": "r²SCAN", "starting_structure": "a guess, made by putting other elements into another crystal's structure, and relaxing or resizing it with learned potentials"}, "values": {"r²SCAN_gap_without_the_coupling_eV": 2.78, "r²SCAN_gap_with_the_coupling_eV": 2.79, "valence_top_at": "near k = (0.42, 0.08, −0.17)", "conduction_bottom_at": "Γ", "valence_spin_splitting_meV": 0, "valence_spin_splitting_coefficient_α_eV_Å": 0, "conduction_spin_splitting_meV": 0, "conduction_spin_splitting_coefficient_α_eV_Å": 0}, "ground_state": {"method": "r²SCAN", "program": "dft", "energy_above_hull_meV_per_atom": 0, "magnetic_order": "none"}, "notes_on_the_results": {"notes": ["Without the coupling, neither edge is a threefold level that lies clear of the other bands, so no split-off energy is given."]}, "run_times": {"this_property": ["r²SCAN+SOC single point with band energies (24 atoms, 32 k-points, with a search for the band edges over many further k-points): 32 s on 16 vCPUs (Intel Xeon)."]}}